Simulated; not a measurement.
{"formula": "Na2CdSiO4", "space_group": "I-4", "property": "electric field gradients and quadrupole couplings", "method": {"name": "r²SCAN", "program": "dft", "known_error": "In our tests on 74 crystals, 83 quadrupole couplings of various elements lay typically 10% from the measured ones, and within 25% four times in five, though small ones can be far off."}, "notes": ["The gradients are for atoms at rest. Vzz is the tensor's principal value of largest size. A coupling is the size of eQVzz/h, for the isotope's tabulated quadrupole moment Q (Stone, IAEA, INDC(NDS)-0833, 2021). A site's number counts its element's sites in the structure's order.", "The remaining notes are on the crystal's structure and ground state.", "The gap in r²SCAN is typically 20 to 30% too narrow, by our tests."], "structure": {"cell": {"a": 5.03, "c": 8.642}, "sites": [["Na", "2a", 0, 0, 0], ["Na", "2c", 0, 0.5, 0.25], ["Cd", "2b", 0, 0, 0.5], ["Si", "2d", 0, 0.5, 0.75], ["O", "8g", 0.1853, 0.3012, 0.6446]], "relaxed_in": "r²SCAN", "starting_structure": "a calculated one from the Alexandria database"}, "values": {"sites": {"Na1": {"Vzz_1e21_V_per_m2": 0.092, "asymmetry": 0.0, "Vzz_axis": "along c", "isotope": "23Na", "quadrupole_coupling_size_MHz": 0.233, "highest_NQR_line_MHz": 0.116}, "Na2": {"Vzz_1e21_V_per_m2": 1.95, "asymmetry": 0.0, "Vzz_axis": "along c", "isotope": "23Na", "quadrupole_coupling_size_MHz": 4.91, "highest_NQR_line_MHz": 2.46}, "Cd": {"Vzz_1e21_V_per_m2": -1.1, "asymmetry": 0.0}, "Si": {"Vzz_1e21_V_per_m2": 0.53, "asymmetry": 0.0}, "O": {"Vzz_1e21_V_per_m2": 5.42, "asymmetry": 0.65, "isotope": "17O", "quadrupole_coupling_size_MHz": 3.36, "highest_NQR_line_MHz": 0.941}}}, "ground_state": {"method": "r²SCAN", "program": "dft", "energy_above_hull_meV_per_atom": 23, "magnetic_order": "none"}, "run_times": {"this_property": ["r²SCAN single point with electric field gradients (8 atoms, 432 k-points): 9 s on 4 vCPUs (Intel Xeon)."]}}